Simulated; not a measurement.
{"film": "hydrogenated amorphous silicon, with 10% H", "guest": "Nb", "method": "Plane-wave PAW DFT in our DFT code, at Γ, in fixed periodic cells with one added atom of the guest. Many starts were proposed by a learned potential, and r²SCAN found every structure here, with a cutoff of 330 eV, coarse grids and a held total spin. Energies are single points at those structures, with a free spin and the program's search for lower electronic states, in r²SCAN, r²SCAN+rVV10 and PBEsol at 570 eV, and in HSE06 and DD-PBE0 at 510 eV. (The cutoffs are smooth, and the program's warnings quote their upper ends, 10% higher.) Another method may prefer another site, spin or path than r²SCAN's. DD-PBE0 is PBE0 with 1/ε∞ of exact exchange, here 0.09. A full shell with a wide gap was tested for a magnetic state only in r²SCAN. There is no spin–orbit coupling, and no thermal or zero-point term. A cell's highest filled and lowest empty Kohn–Sham levels are given where they lie at the guest, shifted for its images, which can put them outside the gap.", "cells": "The film is modelled by 6 periodic cells, with no surface, which were chosen from 20 for a low energy, a wide gap and few dangling bonds. First learned NEP potentials quenched them from the melt at a median rate of about 20 K/ps and a chosen density, with springs against gas molecules, and the learned PET-MAD-S 1.6 annealed those. r²SCAN, in an earlier build of our DFT code, then aged each by keeping whichever of over 100 local disturbances lowered it, and r²SCAN+rVV10 relaxed it to zero stress. This record uses 3 of them.", "check_against_measurements": "We found no measured energy of solution or charge level to check these against. Ten ions' bonds in silica, two silicate glasses and As₂Se₃ were a mean of 3.7% from those in X-ray absorption, and mostly too long, which missed our mark of 3%. The measured ions have compensating charges nearby, which these lack, and six are in a glass of another composition.", "known_errors": "Cells scatter by a median 0.14 eV, and in 10 trials another seed's first search moved the stablest energy by a mean of 0.15 eV (each about 6% of a typical one), and at worst by 0.65 eV. In cells four times as large, 9 energies at charge +1 moved by a mean of 0.02 eV (about 1%), 16 at +2 by 0.10 eV (2%), and 10 at higher charges by 0.25 eV (5%), and at worst by 0.53 eV. About a tenth of charged sites have a potential that is centred away from the guest, and can be further off. VASP's r²SCAN, at the same structures, differed from 21 energies of solution by a mean of 0.04 eV (1.5%). A search twice as hard found a site over 0.1 eV lower for 16 of 81 charges, and ended that much higher for 3. Real films have rarer and deeper sites, and other defects, than a few small cells do, and their density may differ.", "film_alone": {"atoms_in_a_cell": {"H": 12, "Si": 108}, "density_g_per_cm3": 2.16, "r²SCAN_permittivity_at_Γ_as_a_median_of_three_cells": {"static": 11.52, "optical": 11.04}, "gap_at_Γ_eV": {"r²SCAN": 1.27, "r²SCAN+rVV10": 1.26, "PBEsol": 1.04, "HSE06": 1.65, "DD-PBE0": 1.51}}, "definitions": "An energy of solution is that of moving one atom from its own crystal (bcc Nb, relaxed in each semilocal method on a dense mesh), or from the vacuum, to the lowest site found in a cell. Any electrons go to or from the middle of that method's gap. A real contact sets another Fermi level, and each eV higher adds the charge × 1 eV, so a negative energy needn't mean that the metal dissolves. A charge is the whole cell's, and needn't be the guest's oxidation state. Its images are corrected by Kumagai and Oba's scheme. Charges from 0 to +5 were tried. A learned potential relaxed over 100 starts in a cell, in its voids and its bonds, and at each charge r²SCAN relaxed the lowest few and some others. The guest replaces no atom, so a slow reaction with the film could end lower. A charge has values only if r²SCAN leaves no loose electron, hole or spin in the film in at least half of the cells, though the film's own bonds may take up or give a pair of electrons. A level under 0 or over the gap lies in a band. Two of the film's atoms count as bonded up to 0.33 Å over their covalent radii's sum, unless both are Si, Ge, B or P and they share two or more N, O or C neighbours. A bond is listed as broken or made only if their distance also changes by over 0.5 Å, and a metal's contacts with metals, Si or Ge aren't listed.", "stablest_charge_at_mid-gap": {"r²SCAN": "0", "r²SCAN+rVV10": "0", "PBEsol": "0", "HSE06": "0", "DD-PBE0": "0"}, "its_mean_energy_of_solution_eV": {"from_its_crystal": {"r²SCAN": 0.08, "r²SCAN+rVV10": 0.03, "PBEsol": 0.05}, "from_the_free_atom": {"r²SCAN": -6.35, "r²SCAN+rVV10": -6.73, "PBEsol": -7.66, "HSE06": -6.1, "DD-PBE0": -6.53}}, "references'_moments_μB": {"the_free_atom": 5.0}, "mean_charge_levels_over_the_valence_edge_eV": {"r²SCAN": {"+5/+3": -0.58, "+3/+2": -0.32, "+2/+1": -0.04, "+1/0": 0.39}, "r²SCAN+rVV10": {"+5/+3": -0.57, "+3/+2": -0.32, "+2/+1": -0.04, "+1/0": 0.38}, "PBEsol": {"+5/+3": -0.61, "+3/+1": -0.11, "+1/0": 0.29}, "HSE06": {"+5/+3": -0.45, "+3/+2": -0.11, "+2/+1": 0.09, "+1/0": 0.53}, "DD-PBE0": {"+5/+3": -0.43, "+3/+2": -0.06, "+2/+1": 0.05, "+1/0": 0.52}}, "methods_agree_on": {"the_stablest_charge": true, "the_sign_from_its_crystal": true, "the_sign_from_the_free_atom": true}, "by_charge": {"0": {"mean_from_its_crystal_eV": {"r²SCAN": 0.08, "r²SCAN+rVV10": 0.03, "PBEsol": 0.05}, "mean_from_the_free_atom_eV": {"r²SCAN": -6.35, "r²SCAN+rVV10": -6.73, "PBEsol": -7.66, "HSE06": -6.1, "DD-PBE0": -6.53}, "r²SCAN_lowest_sites": {"cell 1": {"from_its_crystal_eV": -0.31, "film's_bonds_changed": {"broken": {"Si–Si": 2}}, "neighbours_Å": "Si 2.47, Si 2.58, Si 2.63, Si 2.64, Si 2.65, Si 2.85, Si 2.88, Si 3.02, Si 3.02", "cell's_moment_μB": 1.0, "guest's_Hirshfeld_moment_μB": 0.34, "highest_filled_level": {"over_the_film's_valence_edge_eV": 0.28, "share_on_the_guest": 0.16}, "lowest_empty_level": {"over_the_film's_valence_edge_eV": 0.64, "share_on_the_guest": 0.17}, "atoms_within_3.6_Å_of_the_guest_xyz": "Si 2.01 -1.22 -0.75; Si -2.38 -0.94 0.37; Si 0.80 2.23 -1.14; Si -0.08 -1.37 2.25; Si -0.01 1.21 2.35; Si -1.64 -1.54 -1.76; Si -0.74 0.40 -2.75; Si -0.40 2.89 0.77; Si 0.21 -2.82 -1.08"}, "cell 2": {"from_its_crystal_eV": 0.55, "film's_bonds_changed": "none", "neighbours_Å": "H 1.82, H 1.86, H 2.02, Si 2.49, Si 2.61, Si 2.80, Si 2.81, Si 2.99", "cell's_moment_μB": 1.0, "guest's_Hirshfeld_moment_μB": 0.53, "lowest_empty_level": {"over_the_film's_valence_edge_eV": 1.02, "share_on_the_guest": 0.24}, "atoms_within_3.6_Å_of_the_guest_xyz": "H 0.81 -1.50 -0.64; H 0.71 0.26 1.70; H -1.12 -1.30 1.07; Si 0.95 0.15 -2.30; Si 1.92 1.70 -0.50; Si 0.25 1.83 1.88; Si 1.63 -1.88 1.04; Si -1.36 2.42 0.35; Si -1.51 -0.39 -2.34; Si -2.80 0.78 -0.71; H -1.31 -2.68 -0.10; Si -1.75 -1.17 2.47; H 0.98 -3.23 1.05"}, "cell 3": {"from_its_crystal_eV": -0.01, "film's_bonds_changed": {"broken": {"Si–H": 1, "Si–Si": 5}, "made": {"Si–H": 1, "Si–Si": 4}}, "neighbours_Å": "H 2.17, Si 2.49, Si 2.50, Si 2.70, Si 2.77, Si 2.81, Si 3.13", "cell's_moment_μB": 1.0, "guest's_Hirshfeld_moment_μB": 0.74, "atoms_within_3.6_Å_of_the_guest_xyz": "H -0.07 -2.11 -0.52; Si 0.07 1.79 1.73; Si 2.23 -0.72 0.87; Si 1.35 -1.83 -1.14; Si 0.55 2.55 -0.69; Si -2.53 0.02 -1.15; Si -0.51 -0.53 2.72; Si 1.06 -0.30 -2.93"}}}, "+1": {"mean_from_its_crystal_eV": {"r²SCAN": 0.32, "r²SCAN+rVV10": 0.28, "PBEsol": 0.28}, "mean_from_the_free_atom_eV": {"r²SCAN": -6.1, "r²SCAN+rVV10": -6.49, "PBEsol": -7.43, "HSE06": -5.8, "DD-PBE0": -6.29}, "r²SCAN_lowest_sites": {"cell 1": {"from_its_crystal_eV": -0.04, "charge_correction_in_that_eV": 0.13, "film's_bonds_changed": {"broken": {"Si–Si": 2}}, "neighbours_Å": "Si 2.49, Si 2.58, Si 2.60, Si 2.61, Si 2.67, Si 2.83, Si 2.94, Si 3.01, Si 3.08", "cell's_moment_μB": 0, "lowest_empty_level": {"over_the_film's_valence_edge_eV": 0.36, "share_on_the_guest": 0.2}, "atoms_within_3.6_Å_of_the_guest_xyz": "Si 1.96 -1.25 -0.87; Si -0.11 1.21 2.27; Si -0.10 -1.40 2.18; Si -2.44 -0.90 0.25; Si 0.65 2.21 -1.35; Si -1.60 -1.44 -1.84; Si -0.50 2.83 0.62; Si -0.71 0.49 -2.89; Si 0.17 -2.83 -1.20"}, "cell 2": {"from_its_crystal_eV": 0.71, "charge_correction_in_that_eV": 0.13, "film's_bonds_changed": {"broken": {"Si–Si": 3}, "made": {"Si–Si": 1}}, "neighbours_Å": "Si 2.34, Si 2.51, Si 2.56, Si 2.65, Si 2.77, Si 2.77, Si 2.85, Si 2.90, Si 3.21", "cell's_moment_μB": 0, "atoms_within_3.6_Å_of_the_guest_xyz": "Si -0.54 1.97 1.13; Si 0.17 -1.94 1.58; Si 2.13 0.23 1.41; Si 2.22 1.21 -0.81; Si -2.10 -0.48 1.74; Si -0.64 0.63 -2.62; Si 1.53 -0.45 -2.36; Si -1.21 2.38 -1.12; Si -3.13 -0.54 -0.50; Si -2.18 -1.07 -2.63"}, "cell 3": {"from_its_crystal_eV": 0.3, "charge_correction_in_that_eV": 0.14, "film's_bonds_changed": {"broken": {"Si–H": 1, "Si–Si": 5}, "made": {"Si–H": 1, "Si–Si": 4}}, "neighbours_Å": "H 2.16, Si 2.50, Si 2.50, Si 2.68, Si 2.79, Si 2.85, Si 3.12", "cell's_moment_μB": 0, "lowest_empty_level": {"over_the_film's_valence_edge_eV": 0.41, "share_on_the_guest": 0.37}, "atoms_within_3.6_Å_of_the_guest_xyz": "H -0.20 -2.08 -0.53; Si -0.02 1.72 1.81; Si 2.12 -0.94 0.92; Si 1.24 -1.91 -1.17; Si 0.53 2.54 -0.67; Si -2.58 -0.17 -1.05; Si -0.59 -0.60 2.73; Si 1.01 -0.36 -2.93; H -0.57 3.51 -0.35"}}}, "+2": {"mean_from_its_crystal_eV": {"r²SCAN": 1.0, "r²SCAN+rVV10": 0.94, "PBEsol": 0.94}, "mean_from_the_free_atom_eV": {"r²SCAN": -5.42, "r²SCAN+rVV10": -5.82, "PBEsol": -6.77, "HSE06": -5.07, "DD-PBE0": -5.59}, "r²SCAN_lowest_sites": {"cell 1": {"from_its_crystal_eV": 0.62, "charge_correction_in_that_eV": 0.48, "film's_bonds_changed": {"broken": {"Si–Si": 1}}, "neighbours_Å": "Si 2.49, Si 2.63, Si 2.64, Si 2.64, Si 2.65, Si 2.79, Si 2.91, Si 2.99, Si 3.08", "cell's_moment_μB": 1.0, "guest's_Hirshfeld_moment_μB": 0.49, "atoms_within_3.6_Å_of_the_guest_xyz": "Si 1.96 -1.25 -0.88; Si -2.45 -0.90 0.31; Si 0.68 2.20 -1.28; Si -0.31 -1.35 2.24; Si -0.03 1.18 2.37; Si -1.60 -1.44 -1.78; Si -0.50 2.79 0.69; Si -0.73 0.49 -2.85; Si 0.16 -2.85 -1.16"}, "cell 2": {"from_its_crystal_eV": 1.28, "charge_correction_in_that_eV": 0.54, "film's_bonds_changed": {"broken": {"Si–Si": 1}, "made": {"Si–Si": 1}}, "neighbours_Å": "Si 2.53, Si 2.56, Si 2.62, Si 2.65, Si 2.65, Si 2.67, Si 2.71, Si 2.98", "cell's_moment_μB": 1.0, "guest's_Hirshfeld_moment_μB": 0.01, "atoms_within_3.6_Å_of_the_guest_xyz": "Si 1.72 -0.60 -1.75; Si -1.02 -1.36 1.92; Si -0.43 -2.57 -0.26; Si -0.72 -1.00 -2.34; Si -1.04 2.44 0.06; Si -2.21 0.64 -1.35; Si 2.52 -0.41 0.91; Si -2.87 -0.27 0.74; Si -1.36 1.95 2.36; Si 1.90 1.73 -2.15; Si 1.10 3.19 -0.48"}, "cell 3": {"from_its_crystal_eV": 1.1, "charge_correction_in_that_eV": 0.5, "film's_bonds_changed": {"broken": {"Si–H": 1, "Si–Si": 5}, "made": {"Si–H": 1, "Si–Si": 4}}, "neighbours_Å": "H 2.09, Si 2.50, Si 2.61, Si 2.72, Si 2.77, Si 3.00, Si 3.02", "cell's_moment_μB": 1.0, "guest's_Hirshfeld_moment_μB": 0.69, "lowest_empty_level": {"over_the_film's_valence_edge_eV": -0.09, "share_on_the_guest": 0.27}, "atoms_within_3.6_Å_of_the_guest_xyz": "H -0.24 -2.03 -0.45; Si 2.09 -0.92 1.03; Si 1.24 -1.93 -1.06; Si -0.08 1.75 1.94; Si 0.50 2.64 -0.44; Si -2.61 -0.14 -0.92; Si 0.99 -0.36 -2.81; Si -0.62 -0.51 2.91; Si 0.36 1.97 -2.76"}}}, "+3": {"mean_from_its_crystal_eV": {"r²SCAN": 1.96, "r²SCAN+rVV10": 1.9, "PBEsol": 1.53}, "mean_from_the_free_atom_eV": {"r²SCAN": -4.46, "r²SCAN+rVV10": -4.87, "PBEsol": -6.18, "HSE06": -4.14, "DD-PBE0": -4.77}, "r²SCAN_lowest_sites": {"cell 1": {"from_its_crystal_eV": 1.62, "charge_correction_in_that_eV": 1.0, "film's_bonds_changed": {"broken": {"Si–Si": 1}}, "neighbours_Å": "Si 2.47, Si 2.60, Si 2.65, Si 2.66, Si 2.70, Si 2.77, Si 2.91, Si 2.98, Si 3.06", "cell's_moment_μB": 0, "atoms_within_3.6_Å_of_the_guest_xyz": "Si 1.95 -1.27 -0.83; Si 0.64 2.19 -1.23; Si -2.47 -0.89 0.38; Si -0.45 -1.30 2.28; Si -0.03 1.15 2.44; Si -1.63 -1.44 -1.73; Si -0.53 2.76 0.75; Si -0.79 0.48 -2.83; Si 0.12 -2.85 -1.11"}, "cell 2": {"from_its_crystal_eV": 2.19, "charge_correction_in_that_eV": 1.09, "film's_bonds_changed": {"broken": {"Si–Si": 1}}, "neighbours_Å": "Si 2.37, Si 2.59, Si 2.60, Si 2.74, Si 2.75, Si 2.79, Si 2.79, Si 2.81, Si 3.32", "cell's_moment_μB": 0, "lowest_empty_level": {"over_the_film's_valence_edge_eV": -0.21, "share_on_the_guest": 0.26}, "atoms_within_3.6_Å_of_the_guest_xyz": "Si -0.58 1.87 1.33; Si 2.15 0.19 1.43; Si 2.14 1.24 -0.79; Si -0.71 0.62 -2.58; Si -0.32 -1.82 2.03; Si 1.47 -0.44 -2.33; Si -2.20 -0.21 1.71; Si -1.24 2.31 -1.02; Si -3.25 -0.51 -0.46; Si -2.26 -1.07 -2.55"}, "cell 3": {"from_its_crystal_eV": 2.06, "charge_correction_in_that_eV": 1.1, "film's_bonds_changed": "none", "neighbours_Å": "H 1.98, Si 2.46, Si 2.60, Si 2.60, Si 2.68, Si 2.76, Si 2.79, Si 2.80, Si 2.83", "cell's_moment_μB": 0, "lowest_empty_level": {"over_the_film's_valence_edge_eV": -0.03, "share_on_the_guest": 0.35}, "atoms_within_3.6_Å_of_the_guest_xyz": "H 1.43 0.85 1.07; Si 1.38 0.29 -2.02; Si -2.06 -0.37 -1.53; Si 1.77 -1.78 -0.70; Si -1.64 -2.10 0.24; Si 0.93 2.38 1.03; Si -1.81 1.90 -0.86; Si 1.54 -1.63 1.65; Si -0.71 -1.43 2.30; Si 0.36 2.53 -1.22; Si -0.46 -0.55 -3.24; H 2.55 -0.83 2.39"}}}, "+5": {"mean_from_its_crystal_eV": {"r²SCAN": 4.39, "r²SCAN+rVV10": 4.3, "PBEsol": 3.79}, "mean_from_the_free_atom_eV": {"r²SCAN": -2.03, "r²SCAN+rVV10": -2.46, "PBEsol": -3.91, "HSE06": -1.58, "DD-PBE0": -2.39}, "r²SCAN_lowest_sites": {"cell 1": {"from_its_crystal_eV": 3.8, "charge_correction_in_that_eV": 2.48, "film's_bonds_changed": {"broken": {"Si–Si": 4}, "made": {"Si–Si": 1}}, "neighbours_Å": "Si 2.48, Si 2.59, Si 2.62, Si 2.74, Si 2.77, Si 2.79, Si 2.85, Si 2.88, Si 2.96, Si 2.97", "cell's_moment_μB": 0, "atoms_within_3.6_Å_of_the_guest_xyz": "Si 1.27 -0.41 2.09; Si 1.61 0.38 -1.99; Si -0.36 2.50 0.70; Si -0.82 0.30 -2.60; Si -2.43 -1.16 0.66; Si 1.38 -2.42 -0.07; Si -2.49 1.23 0.63; Si 1.64 2.28 -0.60; Si -0.73 -1.71 2.30; Si -1.92 -1.59 -1.62; Si 0.60 1.77 2.69"}, "cell 2": {"from_its_crystal_eV": 4.77, "charge_correction_in_that_eV": 2.76, "film's_bonds_changed": {"broken": {"Si–Si": 4}, "made": {"Si–Si": 1}}, "neighbours_Å": "Si 2.36, Si 2.58, Si 2.61, Si 2.70, Si 2.76, Si 2.78, Si 2.82, Si 2.84, Si 3.29", "cell's_moment_μB": 0, "atoms_within_3.6_Å_of_the_guest_xyz": "Si -0.33 2.06 1.10; Si 2.19 0.06 1.37; Si 2.19 1.12 -0.88; Si -0.20 -1.87 1.94; Si -2.17 -0.38 1.67; Si -0.69 0.48 -2.65; Si -1.26 2.24 -1.16; Si 1.47 -0.59 -2.36; Si -3.18 -0.64 -0.54"}, "cell 3": {"from_its_crystal_eV": 4.59, "charge_correction_in_that_eV": 2.57, "film's_bonds_changed": {"broken": {"Si–H": 1, "Si–Si": 6}, "made": {"Si–H": 1, "Si–Si": 5}}, "neighbours_Å": "H 2.06, Si 2.53, Si 2.60, Si 2.70, Si 2.71, Si 2.76, Si 2.92, Si 3.22", "cell's_moment_μB": 0, "atoms_within_3.6_Å_of_the_guest_xyz": "H -0.24 -2.01 -0.37; Si 1.26 -1.96 -0.94; Si 2.08 -0.89 1.11; Si -0.54 -0.64 2.46; Si 0.01 1.75 2.06; Si -2.57 -0.15 -0.85; Si 0.58 2.69 -0.18; Si 1.05 -0.38 -2.70; Si 0.41 1.93 -2.54"}}}}, "charges_with_no_value": {"+4": "In r²SCAN a hole lies in the film, or in a new bond between its anions, in most or all of the cells."}, "doubts": ["Some of these results are doubtful; see the notes after them."], "notes_on_the_results": {"doubts": ["No lower charge than the stablest was tried.", "At charge 0 in cell 3, the film ends 0.92 eV lower in r²SCAN once the guest is taken out again, and that gain isn't counted.", "At charge 0, the cells' sites rank quite differently in PBEsol than in r²SCAN, so the mean there is probably too high, and its levels unsure.", "At charge +1 in cell 3, the film ends 0.92 eV lower in r²SCAN once the guest is taken out again, and that gain isn't counted.", "At charge +2 in cell 2, in PBEsol, a hole lies in the film, or in a new bond between its anions.", "At charge +2 in cell 2, in r²SCAN, r²SCAN+rVV10, HSE06 and DD-PBE0, much of the spin lies in the film, away from the guest.", "At charge +2 in cell 3, the program questions the state or energy in DD-PBE0 (gap_may_close).", "At charge +2 in cell 3, the film ends 0.92 eV lower in r²SCAN once the guest is taken out again, and that gain isn't counted.", "At charge +3 in cell 3, a site that was lower only by the film's own settling was passed over.", "At charge +5 in cell 2, in PBEsol, a hole lies in the film, or in a new bond between its anions.", "At charge +5 in cell 3, in r²SCAN, r²SCAN+rVV10, PBEsol, HSE06 and DD-PBE0, a hole lies in the film, or in a new bond between its anions.", "At charge +5 in cell 3, the program questions the state or energy in HSE06 and DD-PBE0 (gap_may_close).", "At charge +5 in cell 3, the film ends 0.92 eV lower in r²SCAN once the guest is taken out again, and that gain isn't counted."]}, "run_times": ["the guest's starting places, by geometry alone, 3 runs: 11 to 15 s each on 4 vCPUs (AMD EPYC 9755).", "relaxations with a learned potential, and not DFT, 36 runs (121 atoms): 4 to 17 s each on one shared H100.", "relaxations at each charge, in r²SCAN at the searches' cutoff, in our DFT code, 3 runs (121 atoms): 293 to 354 s each on one H100.", "single points in r²SCAN, then r²SCAN+rVV10, then PBEsol, with the search for lower states, in our DFT code, 18 runs (120 to 121 atoms): 88 to 531 s each on 8 vCPUs (AMD EPYC, AMD EPYC 9755).", "single points in HSE06, then DD-PBE0, with the search for lower states, in our DFT code, 3 runs (120 atoms): 24 to 35 s each on one H200.", "relaxations of the film with the guest taken out, in r²SCAN at the searches' cutoff, in our DFT code, 6 runs (120 atoms): 967 to 4,881 s each on 4 vCPUs (AMD EPYC 9755).", "single points in r²SCAN, with the search for lower states, in our DFT code, 5 runs (120 atoms): 62 to 339 s each on 8 vCPUs (AMD EPYC 9755).", "single points in HSE06, then DD-PBE0, with the search for lower states, in our DFT code, 15 runs (121 atoms): 24 to 53 s each on one H100.", "relaxations at each charge, in r²SCAN at the searches' cutoff, in our DFT code (121 atoms): 2,840 s on 4 vCPUs (AMD EPYC 9755).", "the free atom in r²SCAN, in our DFT code (1 atoms): 62 s on 8 vCPUs (AMD EPYC).", "the free atom in r²SCAN+rVV10, in our DFT code (1 atoms): 88 s on 8 vCPUs (AMD EPYC).", "the free atom in PBEsol, in our DFT code (1 atoms): 135 s on 8 vCPUs (AMD EPYC).", "the free atom in HSE06, in our DFT code (1 atoms): 79 s on 8 vCPUs (AMD EPYC).", "the free atom in DD-PBE0, in our DFT code (1 atoms): 101 s on 8 vCPUs (AMD EPYC 9755).", "the guest's own crystal, relaxed in r²SCAN, in our DFT code (1 atoms): 11 s on 8 vCPUs (AMD EPYC).", "the guest's own crystal, relaxed in r²SCAN+rVV10, in our DFT code (1 atoms): 13 s on 8 vCPUs (AMD EPYC).", "the guest's own crystal, relaxed in PBEsol, in our DFT code (1 atoms): 10 s on 8 vCPUs (AMD EPYC)."]}